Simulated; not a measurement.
{"formula": "LiSi2N3", "space_group": "Cmc2_1", "property": "point defect", "of": {"defect": "Al on Si's site"}, "method": {"name": "HSE06 supercell at one k-point, with the atoms held where r²SCAN left them after a search in PBEsol, and corrected for its size", "program": "VASP 6.6.1, with our DFT code for the band gap and the permittivities, and pydefect 0.10.1 for the correction", "known_error": "Only two deep acceptors' levels were checked, which were 0.06 and 0.13 eV deeper than measured; it binds localised holes less deeply than our study in r²SCAN, by up to 2 eV in the widest gaps."}, "notes": ["Charges from +1 to −1 were calculated, in a supercell of 96 atoms whose images lie 10.6 Å apart. There, at one mean-value k-point, away from Γ, VASP relaxed eight defect structures with PBEsol, and then, with r²SCAN, the best at each charge that the defect held. A relaxation stops, often at its first step in the second functional, once it is predicted to gain under 4 meV more in the first or 8 meV in the second, and that gain is counted. One that runs out of steps may have up to 50 meV left. The size correction (after Kumagai and Oba) uses a static permittivity of 7.7 to 9.5 by axis.", "Only the nearest neighbours are listed, so longer bonds may be left out.", "The remaining notes are on the crystal's structure and ground state.", "The gap in r²SCAN is typically 20 to 30% too narrow, by our tests."], "caution": "Some of these results are doubtful; see the notes after them.", "structure": {"cell": {"a": 9.206, "b": 5.286, "c": 4.778}, "sites": [["Li", "4a", 0, 0.159, 0], ["Si", "8b", 0.1658, 0.3366, 0.4875], ["N", "4a", 0, 0.2255, 0.5666], ["N", "8b", 0.1981, 0.3606, 0.126]], "relaxed_in": "r²SCAN", "starting_structure": "a calculated one from the Materials Project"}, "values": {"host_band_gap_eV": 6.51, "stable_charges": [0, -1], "further_charges_may_be_stable": true, "transition_levels": [{"charges": "0/-1", "above_valence_band_eV": 0.9, "below_conduction_band_eV": 5.6}]}, "ground_state": {"method": "r²SCAN", "program": "our DFT code", "energy_above_hull_meV_per_atom": 0, "magnetic_order": "none"}, "notes_on_the_results": {"notes": ["VASP then ran HSE06 on three of the defect's structures and on the perfect cell, with the atoms held. Those are the states that were stable in r²SCAN or might become so, and the hybrid hasn't tested any other charge. The valence-band top is the perfect cell's highest level, moved by r²SCAN's step from its k-point to the true top, and the gap of 6.5 eV is HSE06's by our DFT code.", "As the Fermi level rises through the gap, the defect's charge goes from 0 to −1. (0/−1) lies 0.90 eV above the valence-band top and 5.60 eV below the conduction-band bottom. No positive state was found to be stable in the gap (but no starting structure put a second hole into the first one's distortion).", "Counting from the valence-band top, the study from r²SCAN's energies, in the same gap, has (0/−1) at 1.29 eV. That study's energy at a charge of 0 isn't plain r²SCAN's, whose self-interaction tends to spread a carrier. The trapped hole's energy is taken from its orbital, as calculated in the same structure without that carrier.", "At a charge of −1, it has 4 N at 1.78 to 1.86 Å, where Si had 4 N at 1.68 to 1.76 Å. At a charge of 0, with one unpaired electron and 72% of the atoms' spin on one N, it has 4 N at 1.84 Å, where Si had 4 N at 1.68 to 1.76 Å.", "With self-interaction taken out, the study in r²SCAN traps a hole 1.29 eV from the valence-band top, at a charge of 0. Methods can differ by half an eV or more on such a carrier, even on one structure.", "HSE06 often makes so wide a gap too narrow, by a few tenths of an eV or, in the widest, by over 2 eV, so levels may lie further from one edge or both than is given, and one just inside the true gap may be missed."]}, "run_times": {"this_property": ["Our DFT code, r²SCAN single point (12 atoms, 96 k-points): 4 s on 4 vCPUs (Intel Xeon 6975P-C).", "Our DFT code, HSE06 single point with band energies (12 atoms, 48 k-points, bands at 6 k-points): 32 s on 16 vCPUs (AMD EPYC).", "Our DFT code, r²SCAN single point with band energies (12 atoms, 216 k-points, bands at 4 k-points): 13 s on 4 vCPUs (Intel Xeon).", "Our DFT code, r²SCAN DFPT Γ-point phonons, permittivity and Born charges with their ground state (12 atoms, 96 k-points, further k-points of its own for the field's response): 46 s on 4 vCPUs (Intel Xeon 6975P-C).", "pydefect, finite-size charge corrections, 12 runs: 2 to 3 s each on 4 vCPUs, summing to 27 s.", "Its runs, timed or not, include those on the perfect crystal, and the semilocal search for the defect's structures."]}}